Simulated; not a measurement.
{"material": "amorphous SiO₂/largely crystalline HfO₂ with an oxide layer of Pm, at 3.6×10¹⁴ cations/cm²", "family": "thinner and thicker dipole layers between amorphous silica and largely crystalline hafnia", "design": {"dopant": "Pm", "codopant": null, "share": 50, "cations": 4}, "added_cations_1e14_per_cm2": {"Pm": 3.63}, "method": "Learned potentials made this structure. NEP89 quenched the two films, and PET-MAD relaxed them, and then, with every mass set to 25 u, melted the middle of the stack at 5000 K, held it at 3200 K for 4.5 ps, cooled it to 1400 K in 9 ps and then to 100 K, and relaxed it. r²SCAN in our DFT code at 500 eV (PAW, Γ point, dipole correction) then relaxed it for up to 12 steps, towards 0.12 eV/Å. Atoms tagged 0 stayed where the potentials put them, and those tagged 2 moved as one body. The undoped stacks' and crystalline oxides' values were calculated beforehand in our DFT code, with the same PAW files. A threshold shift is the vacuum step of a blank, which is the same stack with a layer of HfO₂, less this stack's. The learned potential is poor for open 4f shells, so it melted La in place of Pm, and only the DFT relaxation tells the two apart. There Pm is trivalent, with its 4f electrons held in the core, so their levels are left out of the gap. The blank's layer has as many cations as this one. What HSE06 adds to the blank is taken from a blank with eight. No cell was tested for whether bonds still join the silica to the hafnia.", "check_against_measurements": "At this dose the method failed its check. With La, Al and Y, mean shifts from the blank were 0.165 V off, where predicting no shift gives 0.166, though the three came out in the measured order. From the stack with no layer, which wasn't the check's zero, they were 0.05 V off. The measured values were interpolated or scaled from other doses, and the other elements and quantities are unchecked at this one. No measured shift was compared for Pm.", "limits": "There is no silicon channel, gate metal or fixed charge, and the layer was put at the interface by hand. The potentials have no explicit long-range electrostatics. PET-MAD's energies favour large dipoles more than r²SCAN's do, so it probably exaggerates differences between layers. The slab's free faces can set its gap. The melt's height is fixed by an assumed volume for each oxide, which the added thickness mostly repeats.", "note": "This is one small glass. Its step scatters from glass to glass by 0.6 to 1.2 V, depending on the layer, so only the mean of many is a prediction. A state's shares are as our DFT code divides it among the atoms, and another division would give other shares.", "caution": "Some of these results are doubtful; see the notes after them.", "zero_of_the_shifts": "The blank only adds HfO₂ to HfO₂, which should shift nothing, yet its vacuum step lies 0.21 ± 0.05 V from that of the stack with no layer, for an unknown cause. So the zero of these shifts is unsure by about that much, and those from the blank were mostly more negative than the measured ones.", "threshold_shift_of_all_cells_V": {"mean": -0.421, "standard_error": 0.082, "cells": 128, "mean_from_the_stack_with_no_layer": -0.207}, "r2SCAN": {"vacuum_step_hafnia_less_silica_eV": -1.422, "slab_gap_eV": 3.841, "highest_filled_state_shares": {"O": 0.92, "Si": 0.0, "Hf": 0.01, "Pm": 0.07}, "lowest_empty_state_shares": {"O": 0.4, "Si": 0.0, "Hf": 0.6, "Pm": 0.0}, "threshold_shift_V": -0.149, "largest_force_left_eV_per_angstrom": 0.079, "dopants": {"Pm": {"effective_coordination_number": 4.3, "oxygen_bond_angstrom": 2.291, "share_of_its_oxygens_on_Si": 0.56, "share_of_its_oxygens_on_Hf": 0.5}}, "Si_O_Si_bridges": 43, "oxygens_on_one_Si": 10, "O_O_bonds": 0}, "structure_from_the_learned_potentials": {"cell_angstrom": [10.5, 10.5, 28.0], "elements": "O O O O O Si Si O O O O O O O Si O O Si O O O Si Si Si Si O O Si O O O Si O Si O O O O O O O Si O O O Si O Si O O Si Si O O Si O Si O O Si Si O O O Si O Si O O Si O Si Hf Hf Hf Hf Hf O O O O Hf O O Hf O Hf Hf Hf O O O O Hf O Hf O O O O O O O O O O O O O O O Hf Hf O Hf O Hf O O O Hf O Hf O O O O Hf O Hf O Hf Hf Hf O O O O O O O O O Hf O O Pm O Pm Pm O Pm O O", "tags": "1110111100111110000111101000101100000110110110000100000100101100011000012121212121222121221112221112222122112112122122121111221111112122122122111111111111", "positions_angstrom": [[3.185, 9.9, 15.035], [0.023, 7.494, 12.326], [2.12, 4.517, 10.084], [6.349, 4.383, 5.783], [6.782, 8.996, 9.252], [1.648, 7.407, 12.05], [1.71, 4.418, 11.655], [1.949, 7.617, 10.465], [3.03, 7.819, 6.135], [0.044, 4.913, 8.513], [10.386, 0.45, 9.757], [7.77, 3.86, 11.888], [6.787, 6.493, 12.065], [5.314, 4.741, 11.031], [3.376, 8.389, 14.382], [4.617, 9.996, 6.304], [5.6, 1.878, 5.789], [1.66, 4.864, 8.57], [2.139, 3.711, 7.537], [2.541, 8.392, 12.95], [4.724, 7.472, 10.89], [6.174, 3.489, 11.661], [2.429, 8.75, 9.427], [7.954, 4.515, 6.047], [5.794, 6.269, 10.778], [3.749, 8.804, 8.484], [10.024, 2.492, 7.469], [2.183, 3.877, 5.916], [6.06, 2.444, 10.351], [4.959, 3.397, 7.862], [1.962, 5.866, 12.389], [9.224, 3.358, 11.44], [3.728, 3.622, 5.487], [8.817, 10.15, 6.183], [9.662, 0.844, 5.452], [1.021, 2.878, 5.321], [1.15, 9.013, 8.482], [5.631, 2.966, 13.067], [6.512, 6.385, 9.316], [2.187, 6.271, 7.974], [0.037, 4.276, 11.795], [3.015, 1.038, 10.861], [5.723, 0.973, 8.262], [9.517, 8.588, 10.134], [2.864, 9.99, 10.369], [6.803, 7.678, 8.334], [1.872, 5.429, 5.508], [10.202, 9.527, 8.966], [5.679, 7.827, 7.165], [1.557, 1.498, 11.357], [5.149, 3.364, 6.235], [10.038, 2.383, 5.841], [9.385, 9.998, 7.684], [8.171, 4.303, 7.663], [5.798, 0.552, 6.68], [3.612, 1.906, 9.622], [9.48, 3.697, 8.411], [8.848, 3.365, 5.301], [9.531, 1.861, 11.967], [4.233, 8.568, 6.97], [9.553, 8.69, 11.788], [9.131, 3.157, 9.845], [7.244, 10.468, 6.3], [8.555, 5.945, 5.531], [9.135, 7.288, 6.25], [2.435, 3.466, 12.701], [5.099, 2.278, 9.041], [8.223, 7.359, 7.609], [0.26, 7.228, 6.428], [1.817, 6.752, 6.463], [8.934, 8.699, 5.448], [0.081, 0.84, 11.307], [1.044, 1.408, 22.263], [5.15, 4.846, 18.617], [3.639, 3.158, 21.178], [7.956, 6.85, 17.07], [8.887, 6.658, 21.155], [1.129, 6.603, 18.754], [2.522, 4.906, 20.882], [6.314, 3.313, 18.135], [7.767, 4.908, 20.87], [10.358, 1.593, 18.569], [5.009, 3.162, 22.651], [7.452, 10.152, 22.688], [6.304, 1.406, 22.274], [6.611, 1.04, 16.757], [3.64, 6.659, 21.175], [7.906, 10.18, 17.457], [8.885, 10.157, 21.154], [2.196, 3.155, 22.699], [9.221, 1.245, 16.967], [9.13, 3.194, 19.018], [6.73, 8.579, 16.982], [6.304, 4.907, 22.271], [10.254, 3.157, 22.63], [1.048, 4.905, 22.265], [9.519, 3.388, 14.689], [4.055, 8.341, 17.094], [1.306, 5.04, 16.858], [5.049, 1.414, 20.692], [5.049, 8.408, 20.691], [7.453, 6.658, 22.686], [2.194, 6.658, 22.692], [3.982, 10.188, 18.905], [7.768, 8.407, 20.867], [10.296, 1.411, 20.673], [3.904, 3.09, 19.054], [9.008, 5.093, 16.979], [10.297, 8.412, 20.675], [4.991, 8.258, 13.915], [1.088, 3.281, 18.669], [6.305, 8.405, 22.27], [2.649, 6.722, 17.303], [7.452, 3.159, 22.688], [1.048, 8.409, 22.262], [3.834, 4.902, 17.118], [3.637, 10.161, 21.174], [5.008, 10.161, 22.646], [7.518, 6.551, 15.118], [2.193, 10.158, 22.695], [2.94, 10.166, 17.089], [9.09, 6.722, 18.997], [5.393, 1.47, 18.415], [3.906, 6.699, 19.049], [10.255, 6.659, 22.629], [5.008, 6.659, 22.651], [4.011, 1.55, 16.887], [5.362, 8.404, 18.547], [9.236, 8.451, 17.002], [2.589, 3.145, 17.337], [2.734, 7.16, 15.247], [10.376, 4.936, 18.478], [8.885, 3.158, 21.155], [10.472, 8.286, 18.598], [2.521, 1.41, 20.88], [10.296, 4.906, 20.677], [2.229, 2.93, 15.395], [2.523, 8.411, 20.881], [5.047, 4.912, 20.692], [1.568, 1.05, 17.638], [10.252, 10.163, 22.628], [7.768, 1.407, 20.876], [6.379, 6.446, 18.294], [6.84, 7.574, 13.642], [8.112, 8.771, 12.551], [6.554, 10.217, 18.953], [0.778, 4.542, 14.591], [4.104, 0.832, 12.014], [7.948, 3.058, 16.124], [5.462, 9.535, 10.889], [1.558, 8.724, 17.477], [3.812, 1.974, 14.066], [10.434, 10.001, 12.18], [9.409, 10.155, 19.023]]}, "structure_after_r2SCAN": {"cell_angstrom": [10.5, 10.5, 28.0], "elements": "O O O O O Si Si O O O O O O O Si O O Si O O O Si Si Si Si O O Si O O O Si O Si O O O O O O O Si O O O Si O Si O O Si Si O O Si O Si O O Si Si O O O Si O Si O O Si O Si Hf Hf Hf Hf Hf O O O O Hf O O Hf O Hf Hf Hf O O O O Hf O Hf O O O O O O O O O O O O O O O Hf Hf O Hf O Hf O O O Hf O Hf O O O O Hf O Hf O Hf Hf Hf O O O O O O O O O Hf O O Pm O Pm Pm O Pm O O", "tags": "1110111100111110000111101000101100000110110110000100000100101100011000012121212121222121221112221112222122112112122122121111221111112122122122111111111111", "positions_angstrom": [[3.653, 10.227, 14.77], [0.27, 7.589, 12.408], [2.242, 4.579, 10.046], [6.349, 4.383, 5.783], [6.753, 8.951, 9.312], [1.864, 7.475, 12.035], [1.837, 4.474, 11.604], [2.02, 7.636, 10.439], [3.03, 7.819, 6.135], [0.044, 4.913, 8.513], [10.371, 0.469, 9.734], [7.917, 3.983, 11.86], [6.929, 6.688, 11.946], [5.433, 4.79, 11.13], [3.794, 8.718, 14.11], [4.617, 9.996, 6.304], [5.6, 1.878, 5.789], [1.66, 4.864, 8.57], [2.139, 3.711, 7.537], [2.794, 8.548, 12.807], [4.682, 7.384, 10.863], [6.351, 3.531, 11.611], [2.433, 8.783, 9.402], [7.954, 4.515, 6.047], [5.857, 6.3, 10.752], [3.749, 8.804, 8.484], [10.024, 2.492, 7.469], [2.183, 3.877, 5.916], [6.193, 2.543, 10.277], [4.959, 3.397, 7.862], [2.147, 5.922, 12.392], [9.366, 3.43, 11.444], [3.728, 3.622, 5.487], [8.817, 10.15, 6.183], [9.662, 0.844, 5.452], [1.021, 2.878, 5.321], [1.15, 9.013, 8.482], [5.857, 2.919, 12.99], [6.513, 6.348, 9.264], [2.187, 6.271, 7.974], [0.188, 4.359, 11.682], [3.061, 1.09, 10.794], [5.723, 0.973, 8.262], [9.622, 8.583, 10.185], [2.862, 10.045, 10.314], [6.803, 7.678, 8.334], [1.872, 5.429, 5.508], [10.202, 9.527, 8.966], [5.679, 7.827, 7.165], [1.613, 1.636, 11.209], [5.149, 3.364, 6.235], [10.038, 2.383, 5.841], [9.385, 9.998, 7.684], [8.171, 4.303, 7.663], [5.798, 0.552, 6.68], [3.689, 1.974, 9.608], [9.48, 3.697, 8.411], [8.848, 3.365, 5.301], [9.63, 1.92, 11.974], [4.233, 8.568, 6.97], [9.805, 8.756, 11.815], [9.199, 3.151, 9.856], [7.244, 10.468, 6.3], [8.555, 5.945, 5.531], [9.135, 7.288, 6.25], [2.602, 3.532, 12.633], [5.175, 2.301, 9.034], [8.223, 7.359, 7.609], [0.26, 7.228, 6.428], [1.817, 6.752, 6.463], [8.934, 8.699, 5.448], [0.162, 0.923, 11.249], [1.932, 1.821, 21.977], [6.005, 5.262, 18.336], [4.527, 3.571, 20.892], [8.768, 7.213, 16.766], [9.775, 7.071, 20.869], [1.972, 7.004, 18.518], [3.41, 5.32, 20.597], [7.151, 3.731, 17.864], [8.655, 5.322, 20.584], [11.224, 1.971, 18.308], [5.897, 3.575, 22.366], [8.34, 10.565, 22.402], [7.192, 1.819, 21.988], [7.481, 1.48, 16.513], [4.528, 7.073, 20.89], [8.758, 10.566, 17.154], [9.773, 10.571, 20.868], [3.084, 3.568, 22.413], [10.109, 1.609, 16.698], [9.97, 3.608, 18.67], [7.568, 8.977, 16.664], [7.192, 5.321, 21.986], [11.142, 3.57, 22.344], [1.936, 5.318, 21.979], [10.059, 3.723, 14.417], [4.903, 8.742, 16.781], [2.17, 5.413, 16.648], [5.937, 1.827, 20.407], [5.937, 8.821, 20.405], [8.341, 7.071, 22.4], [3.082, 7.071, 22.406], [4.854, 10.585, 18.626], [8.656, 8.82, 20.581], [11.184, 1.824, 20.387], [4.777, 3.485, 18.773], [9.955, 5.532, 16.618], [11.185, 8.825, 20.389], [5.348, 8.651, 13.493], [1.944, 3.672, 18.449], [7.193, 8.818, 21.984], [3.467, 7.106, 17.081], [8.34, 3.572, 22.402], [1.936, 8.822, 21.977], [4.679, 5.302, 16.847], [4.525, 10.574, 20.889], [5.896, 10.574, 22.361], [7.916, 6.7, 15.013], [3.081, 10.571, 22.41], [3.756, 10.537, 16.861], [9.934, 7.102, 18.711], [6.221, 1.862, 18.106], [4.776, 7.117, 18.767], [11.143, 7.072, 22.343], [5.896, 7.072, 22.365], [4.812, 1.907, 16.562], [6.217, 8.804, 18.244], [10.071, 8.805, 16.696], [3.415, 3.573, 17.102], [3.378, 7.482, 15.058], [11.24, 5.344, 18.21], [9.773, 3.572, 20.869], [11.285, 8.677, 18.311], [3.409, 1.823, 20.594], [11.184, 5.319, 20.391], [2.724, 3.196, 15.303], [3.411, 8.824, 20.596], [5.935, 5.326, 20.406], [2.436, 1.386, 17.514], [11.14, 10.577, 22.343], [8.656, 1.82, 20.591], [7.248, 6.858, 18.052], [7.13, 7.695, 13.552], [8.421, 8.867, 12.645], [7.41, 10.607, 18.649], [1.342, 4.803, 14.528], [4.149, 0.836, 11.935], [8.829, 3.407, 16.133], [5.333, 9.434, 10.911], [2.405, 9.096, 17.26], [4.036, 2.081, 13.86], [10.682, 10.082, 12.136], [10.245, 10.542, 18.736]]}, "notes_on_the_results": {"known_limit": "Where our DFT code holds a lanthanide's 4f shell in the core, it uses pslibrary's PAW files with an added f projector. That projector was set by agreement with VASP, so a repeat in VASP isn't wholly independent. "}, "run_times": ["melt and quench of 2 cells with the learned potential PET-MAD, 64 runs (154 atoms): 2,827 to 5,290 s each on 4 vCPUs (AMD EPYC).", "r²SCAN relaxation in our DFT code, 128 runs (154 atoms): 116 to 854 s each on 16 vCPUs (AMD EPYC, Intel Xeon).", "HSE06 single point in our DFT code, 4 runs (154 atoms): 492 to 603 s each on 16 vCPUs (AMD EPYC)."]}